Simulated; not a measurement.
{"formula": "BaPtGe2Si", "space_group": "I4mm", "property": "orbital make-up of the electronic states", "method": {"name": "r²SCAN, with Löwdin's projections of the states", "program": "our DFT code", "known_error": "In our tests on 61 crystals, our DFT code and VASP agreed within 0.05 eV on a centre and 1 point on a share nine times in ten, but another choice of orbitals often changes a share by 10 to 60% of itself, and typically moves a centre by 0.1 eV, or by 0.3 for an early metal's d and 0.7 for a metal's p."}, "notes": ["Our DFT code projects the states on free atoms' orbitals, made orthogonal by Löwdin's method, and our own script averages over energy, so counts and shares are approximate.", "A shell's centre is the mean energy of the middle 80% of its filled states, over all its element's atoms, and its marks are the means around their 10% and 90% points. Its count includes its share of the bonds, so a formally empty shell has one too.", "Energies are from the Fermi level, and states are counted down to −12 eV, or −17 for Ba 5p, Ge 4s, Ge 4p and Si 3p. A shell may have gaps between its marks, so its centre is a mean and needn't be a level. Weight in a distant band can pull a mark far out, and the centre too.", "Densities of states are of both spins, and are converged to about 5%, except beside narrow peaks and in dips. Those at the Fermi level are averaged over about 0.1 eV, so beside a steep edge they take in its tail.", "The rest of the states lies in shells that aren't named, such as most elements' outer s, or in no orbital, as between the atoms. Most metals' empty p shells aren't projected on, so their neighbours' counts and shares take in part of that weight.", "The empty d shell of Ba is projected on for the shares, and not for the counts.", "The d shell of Ba is wide enough to take in part of the neighbours' states, so its weight at the Fermi level can be too high.", "These states are calculated without spin–orbit coupling, which would split Ba 5p and Pt 5d."], "values": {"filled_shells": {"Ba 5p": {"electrons_per_atom": 5.9, "centre_eV": -13.27, "lower_mark_eV": -13.6, "upper_mark_eV": -11.1}, "Pt 5d": {"electrons_per_atom": 9.0, "centre_eV": -3.84, "lower_mark_eV": -5.6, "upper_mark_eV": -2.1}, "Ge 4s": {"electrons_per_atom": 1.6, "centre_eV": -8.27, "lower_mark_eV": -11.2, "upper_mark_eV": -2.2}, "Ge 4p": {"electrons_per_atom": 2.9, "centre_eV": -3.39, "lower_mark_eV": -8.7, "upper_mark_eV": -0.7}, "Si 3p": {"electrons_per_atom": 2.9, "centre_eV": -3.38, "lower_mark_eV": -9.0, "upper_mark_eV": -0.8}}, "states_at_the_fermi_level_per_eV_per_atom": 0.33, "mean_states_per_eV_per_atom_in_ranges_from_the_fermi_level": {"−1.5 to 0 eV": 0.43, "−0.3 to 0 eV": 0.32, "0 to 0.3 eV": 0.37, "0 to 1.5 eV": 0.23}, "shares_at_the_fermi_level_percent": {"Ge 4p": 41, "Si 3p": 18, "Pt 5d": 14, "Ba 5d": 12, "Ge 4s": 6, "the rest": 9}, "states_at_the_fermi_level_per_eV_per_atom_of_its_element": {"Ba 5d": 0.2, "Pt 5d": 0.23, "Ge 4s": 0.048, "Ge 4p": 0.33, "Si 3p": 0.29}}, "structure": {"cell": {"a": 4.554, "c": 10.095}, "sites": [["Ba", "2a", 0, 0, 0], ["Pt", "2a", 0, 0, 0.3597], ["Ge", "4b", 0, 0.5, 0.2445], ["Si", "2a", 0, 0, 0.6015]], "relaxed_in": "r²SCAN", "starting_structure": "a calculated one from the Open Quantum Materials Database"}, "ground_state": {"method": "r²SCAN", "program": "our DFT code", "energy_above_hull_meV_per_atom": 54, "magnetic_order": "none"}, "notes_on_the_results": {"notes": ["Within 1.5 eV of the Fermi level the density of states, per eV and atom and averaged over about 0.1 eV, is highest (0.57) at −1.15 eV. Within 1.5 eV of the Fermi level it is lowest (0.12) at +1.15 eV."]}, "run_times": {"this_property": ["Our DFT code, r²SCAN single point with density of states, 2 runs (5 atoms, 9×9×9 k-mesh, 16×16×16 k-mesh for the density of states): 52 to 59 s each on 4 vCPUs (AMD EPYC).", "Of these, the runs added for the analysis of the shells (methods run: r²SCAN) used 3.5 vCPU-minutes.", "Of these, the runs added for the analysis of the Fermi level (methods run: r²SCAN) used 3.9 vCPU-minutes.", "A calculation may also rest on runs that weren't added for it."]}}